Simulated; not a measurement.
{"formula": "C12H16ClN5O2S", "space_group": "P-1", "property": "band gap", "method": {"name": "HSE06, without phonons or spin–orbit coupling, but for the values that name the coupling", "program": "dft", "known_error": ""}, "notes": ["Coordinates of k are in the reciprocal axes of the conventional cell."], "values": {"band_gap_eV": 3.62, "gap_type": "indirect, but nearly direct", "valence_top_at": "zone-boundary point k = (0, 0.5, 0)", "conduction_bottom_at": "zone-boundary point k = (0.5, 0, 0)", "least_direct_gap_eV": 3.64, "least_direct_gap_at": "zone-boundary point k = (0, 0.5, 0)", "band_gap_with_spin_orbit_eV": 3.62}, "structure": {"cell": {"a": 7.385, "b": 7.535, "c": 13.652, "alpha": 86.04, "beta": 74.1, "gamma": 83.92}, "sites": [["C", "2i", 0.0175, 0.4705, 0.3243], ["C", "2i", 0.0488, 0.7544, 0.9804], ["C", "2i", 0.1946, 0.5515, 0.3154], ["C", "2i", 0.2503, 0.127, 0.4209], ["C", "2i", 0.2648, 0.1598, 0.5165], ["C", "2i", 0.3905, 0.8318, 0.9916], ["C", "2i", 0.399, 0.1602, 0.3345], ["C", "2i", 0.4287, 0.2245, 0.528], ["C", "2i", 0.423, 0.7427, 0.5588], ["C", "2i", 0.4378, 0.7735, 0.6546], ["C", "2i", 0.4471, 0.2535, 0.6274], ["C", "2i", 0.4612, 0.6616, 0.2442], ["H", "2i", 0.0012, 0.8021, 0.0578], ["H", "2i", 0.0415, 0.3433, 0.0311], ["H", "2i", 0.0458, 0.3323, 0.3006], ["H", "2i", 0.0591, 0.4562, 0.726], ["H", "2i", 0.0508, 0.8638, 0.9234], ["H", "2i", 0.068, 0.5256, 0.5969], ["H", "2i", 0.1248, 0.0751, 0.4115], ["H", "2i", 0.1487, 0.1332, 0.5826], ["H", "2i", 0.2051, 0.1533, 0.7319], ["H", "2i", 0.2741, 0.0787, 0.2409], ["H", "2i", 0.305, 0.5556, 0.151], ["H", "2i", 0.295, 0.6961, 0.5499], ["H", "2i", 0.3108, 0.8759, 0.0671], ["H", "2i", 0.3223, 0.7521, 0.7218], ["H", "2i", 0.3875, 0.9381, 0.9335], ["H", "2i", 0.4638, 0.2166, 0.0114], ["O", "2i", 0.2745, 0.5095, 0.048], ["O", "2i", 0.3928, 0.1302, 0.2399], ["N", "2i", 0.2438, 0.6041, 0.3941], ["N", "2i", 0.3225, 0.5806, 0.2234], ["N", "2i", 0.3267, 0.2192, 0.7185], ["N", "2i", 0.378, 0.2712, 0.8007], ["N", "2i", 0.4126, 0.6725, 0.3478], ["S", "2i", 0.2838, 0.6487, 0.9605], ["Cl", "2i", 0.0365, 0.9725, 0.236]], "relaxed_in": "r²SCAN+rVV10", "starting_structure": "a measured one, of the deuterated compound, from the Crystallography Open Database"}, "ground_state": {"method": "r²SCAN+rVV10", "program": "dft", "energy_above_hull_meV_per_atom": 244, "band_gap_eV": 2.93, "magnetic_order": "none"}, "notes_on_the_results": {"notes": ["Spin–orbit coupling doesn't change the gap in r²SCAN on this structure, and so is taken not to change HSE06's."]}, "run_times": {"this_property": ["HSE06 single point with band energies (74 atoms, 12 k-points, bands at 7 k-points): 2.4 min on 32 vCPUs (Intel Xeon).", "r²SCAN single point, 2 runs (74 atoms): 8 s (18 k-points) and 36 s (60 k-points) on 16 vCPUs (Intel Xeon).", "r²SCAN single point with band energies, 2 runs (74 atoms, 18 k-points): 32 s (bands at 45 k-points) and 51 s (bands at 74 k-points) on 16 vCPUs (Intel Xeon).", "r²SCAN+SOC single point with band energies (74 atoms, 18 k-points, with a search for the band edges over many further k-points): 64 s on 16 vCPUs (Intel Xeon).", "Together these used 2.1 vCPU-hours.", "Of these, the runs added for a study of the band edges with spin–orbit coupling (methods run: r²SCAN, r²SCAN+SOC) used 51 vCPU-minutes.", "A calculation may also rest on runs that weren't added for it."]}}